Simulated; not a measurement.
{"formula": "TiNbAu", "space_group": "P2_1/m", "property": "orbital make-up of the electronic states", "method": {"name": "r²SCAN, with Löwdin's projections of the states", "program": "our DFT code", "known_error": "In our tests on 61 crystals, our DFT code and VASP agreed within 0.05 eV on a centre and 1 point on a share nine times in ten, but another choice of orbitals often changes a share by 10 to 60% of itself, and typically moves a centre by 0.1 eV, or by 0.3 for an early metal's d and 0.7 for a metal's p."}, "notes": ["Our DFT code projects the states on free atoms' orbitals, made orthogonal by Löwdin's method, and our own script averages over energy, so counts and shares are approximate.", "A shell's centre is the mean energy of the middle 80% of its filled states, over all its element's atoms, and its marks are the means around their 10% and 90% points. Its count includes its share of the bonds, so a formally empty shell has one too.", "Energies are from the Fermi level, and states are counted down to −12 eV, or −17 for Ti 3d and Nb 4d. A shell may have gaps between its marks, so its centre is a mean and needn't be a level. Weight in a distant band can pull a mark far out, and the centre too.", "Densities of states are of both spins, and are converged to about 5%, except beside narrow peaks and in dips. Those at the Fermi level are averaged over about 0.1 eV, so beside a steep edge they take in its tail.", "The rest of the states lies in shells that aren't named, such as most elements' outer s, or in no orbital, as between the atoms. Most metals' empty p shells aren't projected on, so their neighbours' counts and shares take in part of that weight.", "These states are calculated without spin–orbit coupling, which would split Au 5d.", "The remaining notes are on the crystal's structure and ground state.", "r²SCAN can give a metal moments that are too large, or that the real one lacks, and can choose the wrong order."], "caution": "The crystal's structure or ground state is in some doubt; see the notes after the results.", "structure": {"cell": {"a": 2.85, "b": 4.628, "c": 7.898, "beta": 96.22}, "sites": [["Ti", "2e", 0.0137, 0.25, 0.2275], ["Nb", "2e", 0.6732, 0.25, 0.5667], ["Au", "2e", 0.4368, 0.25, 0.8994]], "relaxed_in": "r²SCAN", "starting_structure": "a calculated one from the Alexandria database"}, "values": {"filled_shells": {"Ti 3d": {"electrons_per_atom": 2.9, "centre_eV": -1.46, "lower_mark_eV": -4.8, "upper_mark_eV": -0.3}, "Nb 4d": {"electrons_per_atom": 4.4, "centre_eV": -1.8, "lower_mark_eV": -3.8, "upper_mark_eV": -0.5}, "Au 5d": {"electrons_per_atom": 9.6, "centre_eV": -5.27, "lower_mark_eV": -6.6, "upper_mark_eV": -3.4}}, "states_at_the_fermi_level_per_eV_per_atom": 0.8, "mean_states_per_eV_per_atom_in_ranges_from_the_fermi_level": {"−1.5 to 0 eV": 1.01, "−0.3 to 0 eV": 0.82, "0 to 0.3 eV": 0.66, "0 to 1.5 eV": 0.81}, "shares_at_the_fermi_level_percent": {"Ti 3d": 43, "Nb 4d": 35, "Au 5d": 5, "the rest": 18}, "states_at_the_fermi_level_per_eV_per_atom_of_its_element": {"Ti 3d": 1.03, "Nb 4d": 0.84, "Au 5d": 0.12}}, "ground_state": {"method": "r²SCAN", "program": "our DFT code", "energy_above_hull_meV_per_atom": 73, "magnetic_order": "antiferromagnetic", "kind_of_order_is_decided_in_this_method": false}, "notes_on_the_results": {"notes": ["Within 1.5 eV of the Fermi level the density of states, per eV and atom and averaged over about 0.1 eV, is highest (1.31) at −0.70 eV. Within 1.5 eV of the Fermi level it is lowest (0.58) at +1.30 eV.", "The remaining notes are on the crystal's structure and ground state.", "Another structure of this formula, one built by analogy with a form of TiNbAg, in space group P4/nmm, lies 65 meV per atom below the crystal.", "The magnetic order is undecided, since the lowest states are too close to rank with confidence."]}, "run_times": {"this_property": ["Our DFT code, r²SCAN single point with density of states (12 atoms, 288 k-points, 1,610-point k-mesh for the density of states, spin-polarised): 2.0 min on 16 vCPUs (Intel Xeon)."]}}